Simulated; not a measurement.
{"formula": "Hf2Zr2C3", "space_group": "C2/m", "property": "plasma frequency and Fermi velocity", "method": {"name": "r²SCAN", "program": "The DFT code and BoltzTraP2 26.3.1", "known_error": "In our tests on 28 metals, its plasma frequencies missed the measured ones by 13% in the median and were mostly too high, most of all in the magnets Fe and FeSn, at 1.7 and 2.6 times the measured."}, "notes": ["BoltzTraP2 interpolated the bands from 531 irreducible k-points. The sums over the Fermi surface are at 300 K, without spin–orbit coupling. The plasma frequency is Drude's, unscreened. All electrons are taken to have one mean free path λ, which isn't calculated. Correlations that make electrons heavier are left out."], "values": {"plasma_frequency_eV": 3.66, "rms_fermi_velocity_1e5_m_per_s": 4.8, "resistivity_times_mean_free_path_1e-16_ohm_m2": 18.6, "lowest_plasma_frequency_eV": 2.6, "highest_plasma_frequency_eV": 4.6, "resistivity_times_mean_free_path_along_best_axis_1e-16_ohm_m2": 12.9, "resistivity_times_mean_free_path_along_worst_axis_1e-16_ohm_m2": 33.2}, "structure": {"cell": {"a": 10.911, "b": 3.314, "c": 5.735, "beta": 99.52}, "sites": [["Hf", "4i", 0.3741, 0, 0.1098], ["Zr", "4i", 0.1329, 0, 0.3683], ["C", "2a", 0, 0, 0], ["C", "4i", 0.2508, 0, 0.7507]], "relaxed_in": "r²SCAN", "starting_structure": "a calculated one from the Alexandria database"}, "ground_state": {"method": "r²SCAN", "program": "dft", "energy_above_hull_meV_per_atom": 20, "magnetic_order": "none"}, "notes_on_the_results": {"notes": ["The plasma frequency is 4.60 eV along a, 3.51 along b and 2.60 normal to the ab plane, with a root mean square of 3.66.", "The resistivity times λ is 12.9 × 10⁻¹⁶ Ω m² along a, 18.8 along b and 33.2 normal to the ab plane, with a harmonic mean of 18.6."]}, "run_times": {"this_property": ["r²SCAN single point with band energies, 3 runs (7 atoms, 432 k-points): from 8 s (bands at 214 k-points) to 11 s (bands at 531 k-points) on 16 vCPUs (AMD EPYC), summing to 28 s.", "BoltzTraP2, band interpolation and Boltzmann transport, 2 runs (7 atoms, 3 bands): 3 s (214 irreducible k-points) and 4 s (531 irreducible k-points) on 4 vCPUs (Intel Xeon).", "Together these used 7.9 vCPU-minutes."]}}